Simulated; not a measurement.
{"step": "Al(N(CH3)2)(iPr-amd)* → Al(N(CH3)2)* + iPr-amd*", "abbreviations": {"iPr-amd": "N,N'-diisopropylacetamidinate, C8H17N2"}, "face": "NiAl(100)", "about": "Part of a network of reactions for the thermal atomic layer deposition of NiAl on itself. The slab was cut from the crystal at rev-vdW-DF2's lattice (a = 2.881 Å), and is 8.6 Å thick, with its lowest 57% of atoms held and Al outermost. In rev-vdW-DF2 its surface energy is 26% above that of the lowest face that was tried, (110), at chemical potentials midway between those of the film's equilibria with its two neighbouring solids. In rev-vdW-DF2's tests of this slab with Cl, CO and an adatom, a finer k-mesh than the energies' moved an energy of adsorption by up to 0.02 eV (1.4%), a wider cell (where the site was the same) by 0.007 eV (0.4%), and more held layers by 0.03 eV (1.9%), where the percentages are of those energies' mean size.", "method": "Plane-wave PAW DFT in our DFT code. rev-vdW-DF2 made the structures and vibrations, from starts that learned potentials proposed, and r²SCAN+rVV10, optB88-vdW and RPBE are single points on those structures. optB88-vdW is close kin to rev-vdW-DF2, so their agreement shows little, and RPBE has no dispersion, so it binds large fragments too weakly. A star marks what is adsorbed. Each fragment is alone in its cell on a clean face, where a film that grows is crowded and rough. Energies are electronic, with no zero-point energy unless they say so. The slab is Al72Ni54, with its lowest 72 atoms held, in a cell of 1.49 nm² by 27.5 Å, with a dipole correction. Its k-mesh is 2×2 shifted for structures and 3×3 shifted for energies, which are extrapolated from a Gaussian smearing of 0.2 eV. Each energy had a search for lower electronic states. rev-vdW-DF2's also tested for a magnet, and the other methods have spin only where it found one. Wavenumbers are with the slab held still, so by the reduced mass the stretch of a bond to one of its atoms is too low, by up to about half where that atom is much the lighter. Reactants and products are each at their lowest found, and apart, from runs that aren't among those timed here. Atoms count as bonded within 1.22 times the sum of their covalent radii plus 0.1 Å, and hollows of different stacking aren't told apart.", "search": "The learned potential PET-MAD began 32 scans, and refined the lowest, which it also tried at 24 other places. Another learned potential climbed from 32 copies of the lowest tops. DFT tried 3 of the lowest paths, and a lower one may exist. Moves between sites and conformers are taken to be faster than the step. One calculator jumped between all these structures, which is the likely cause of any warning on its trajectory's energy.", "known_errors": ["Against 15 barriers of small molecules on Ru, Rh, Ir and NiAl, derived from measurements (three are those of functionals that match molecular beams, one of them RPBE), the mean absolute error was 0.41 eV (46% of the mean size) in rev-vdW-DF2, 0.50 (55%) in r²SCAN+rVV10, 0.35 (39%) in optB88-vdW and 0.16 (18%) in RPBE. On average rev-vdW-DF2 put the 7 from the gas 0.56 eV (77%) too low, the 5 splittings on the surface 0.29 eV (31%) too low and the 3 recombinations 0.28 eV (22%) too high. In rev-vdW-DF2, 29 differences between them of over 0.2 eV (0.87 on average) were 58% off, and 86% had the right sign. So rev-vdW-DF2 missed our pass mark (0.2 eV and 25%, with differences under 50% off and 85% right in sign). RPBE met it. Trends between faces are barely tested. No measured case had a halogen, a precursor or a large ligand, or was on Mo or a silicide.", "In all 26 whole reactions that were checked against tabulated enthalpies (of metal halides, carbonyls and RuO₄), all four methods put the way from the gaseous precursor to the film too far uphill, by a mean 1.6 to 1.9 eV a molecule (47% to 57% of the mean size). Their spread doesn't show this error, and how it's shared among the steps is unknown.", "A random 162 steps were searched again on PET-MAD alone, about three times as hard and from another seed. In rev-vdW-DF2 its top was over 0.1 eV lower (about 14% of a typical barrier) in 24, and that much higher in 11. Only 10 of the lower ones were converged saddles that lead to the products, and those were at most 0.5 eV lower.", "As a test of the program alone, VASP made r²SCAN+rVV10 single points on the same structures for 1099 steps of smaller fragments without spin. Its barriers differed from our DFT code's by a mean 0.004 eV (0.6% of their mean size), and by at most 0.03."], "outcome": "The top is a saddle that was converged on DFT's forces, with a negative curvature along its mode. DFT relaxations from its two sides gave the structures before and after it. Those could stop at 0.05 eV/Å, so either may be a shelf and no true minimum.", "top_above_the_reactants_eV": {"rev-vdW-DF2": 0.55, "r²SCAN+rVV10": 0.66, "optB88-vdW": 0.56, "RPBE": 0.41, "range": "0.25 eV, 46% of their mean size (0.11 eV without RPBE)"}, "reaction_energy_eV": {"rev-vdW-DF2": -0.58, "r²SCAN+rVV10": -0.6, "optB88-vdW": -0.46, "RPBE": -0.88, "range": "0.42 eV, 67% of their mean size (0.14 eV without RPBE)", "signs": "agree"}, "rates": {"about": "By transition-state theory, at kT/h over the highest in free energy of the top and the two sides, with no tunnelling, diffusion or count of equivalent paths. Where two fragments meet, a constant is per site, and is to be multiplied by both coverages. The adsorbate's atoms vibrate harmonically on a rigid slab, with imaginary modes and those under 50 cm⁻¹ raised to that, which understates the entropy of what is loosely bound.", "°C": [200, 300, 400], "forward": {"rev-vdW-DF2_zero_point_change_to_the_top_eV": -0.04, "rev-vdW-DF2_prefactor_over_the_top_at_300_°C_per_s": "1.2e+13", "log10_rate_constant_per_s": {"rev-vdW-DF2": [7.6, 8.6, 9.3], "r²SCAN+rVV10": [6.4, 7.6, 8.5], "optB88-vdW": [7.4, 8.5, 9.2], "RPBE": [9.1, 9.8, 10.3], "range": [2.7, 2.2, 1.8], "range_without_RPBE": [1.2, 1.0, 0.8]}}, "backward": {"rev-vdW-DF2_zero_point_change_to_the_top_eV": -0.1, "rev-vdW-DF2_prefactor_over_the_top_at_300_°C_per_s": "2.1e+12", "log10_rate_constant_per_s": {"rev-vdW-DF2": [1.4, 3.3, 4.7], "r²SCAN+rVV10": [-0.1, 2.1, 3.7], "optB88-vdW": [2.5, 4.2, 5.5], "RPBE": [-0.4, 1.9, 3.5], "range": [2.9, 2.3, 2.0], "range_without_RPBE": [2.6, 2.1, 1.8]}}}, "in_rev-vdW-DF2": {"apart": {"Al(N(CH3)2)(iPr-amd)*": "Al to 3 Al; C to 1 Al; N to 1 Al (×2)", "Al(N(CH3)2)*": "Al to 4 Al; N to 1 Al", "iPr-amd*": "N to 1 Al (×2)"}, "along_the_path": {"before": {"eV_against_the_top_on_the_structures_mesh": -0.37, "parting_Al1–N18_Å": 2.04, "bonded": "Al to 3 Al; C to 1 Al; N to 2 Al; N to 1 Al"}, "top": {"eV_against_the_top_on_the_structures_mesh": 0.0, "parting_Al1–N18_Å": 3.03, "bonded": "Al to 2 Al; C to 1 Al; N to 2 Al; N to 1 Al"}, "after": {"eV_against_the_top_on_the_structures_mesh": -0.73, "parting_Al1–N18_Å": 4.76, "bonded": "Al to 4 Al; C to 1 Al; N to 2 Al; N to 1 Al"}}, "at_the_top": {"bonds_to_the_slab_Å": {"Al1–Al(s)": [2.53, 2.56], "C6–Al(s)": [2.12], "N7–Al(s)": [1.99, 2.09], "N18–Al(s)": [1.91]}, "own_bonds_Å": {"C2–C6": 1.54, "C6–N7": 1.58, "N7–C8": 1.52, "C8–C10": 1.53, "C8–C14": 1.53, "C6–N18": 1.47, "N18–C19": 1.49, "C19–C21": 1.53, "C19–C25": 1.54, "Al1–N33": 1.8, "C29–N33": 1.45, "N33–C34": 1.45}, "bader_charge_e": "not given, as its basins were doubtful", "work_function_eV": {"clean": 4.24, "with_it": 3.67}, "largest_move_of_a_slab_atom_Å": 0.28, "wavenumbers_cm-1": "91i 42 59 73 79 92 104 107 134 146 153 163 171 181 183 192 211 221 230 243 247 260 266 269 284 291 307 363 371 382 403 423 442 481 557 605 632 639 694 798 820 846 884 893 907 919 925 937 971 1006 1045 1052 1066 1077 1090 1096 1110 1115 1123 1138 1153 1161 1254 1284 1292 1307 1324 1328 1338 1349 1357 1358 1391 1393 1406 1409 1415 1418 1419 1425 1426 1429 1436 1437 1442 1454 1464 1468 2836 2843 2849 2851 2875 2886 2888 2899 2903 2946 2950 2960 2962 2970 2972 2972 2981 2984 3007 3013 3014 3015 3041", "structure_Å": "Al1 0.00 0.00 2.09; C2 3.63 1.24 2.79; H3 4.59 0.84 2.43; H4 3.81 1.66 3.79; H5 2.94 0.39 2.91; C6 3.03 2.20 1.74; N7 3.95 3.46 1.54; C8 4.45 4.03 2.86; H9 3.80 3.60 3.63; C10 5.89 3.61 3.18; H11 6.15 3.90 4.21; H12 6.03 2.53 3.08; H13 6.60 4.11 2.50; C14 4.31 5.54 2.98; H15 5.06 6.08 2.37; H16 4.47 5.85 4.02; H17 3.31 5.90 2.68; N18 1.62 2.56 1.91; C19 1.20 3.38 3.08; H20 1.75 4.35 3.06; C21 -0.28 3.71 2.99; H22 -0.90 2.80 2.94; H23 -0.51 4.31 2.09; H24 -0.60 4.31 3.85; C25 1.44 2.72 4.45; H26 0.90 3.29 5.22; H27 1.04 1.69 4.44; H28 2.49 2.68 4.75; C29 0.54 -1.17 4.65; H30 0.98 -0.61 5.50; H31 -0.03 -2.02 5.08; H32 1.36 -1.58 4.05; N33 -0.32 -0.32 3.83; C34 -1.45 0.21 4.57; H35 -2.07 -0.60 4.99; H36 -2.09 0.81 3.90; H37 -1.13 0.86 5.41; Al(s) -1.05 0.96 0.00; Al(s) 1.13 -1.09 0.07; Al(s) 3.08 1.02 -0.02; Al(s) 3.19 4.77 0.10; Al(s) 5.14 2.97 0.02; Al(s) 1.03 2.87 0.12"}}, "notes": ["Whatever has over nine atoms other than H is in a wider cell than the rest. Each energy is taken against its own cell's clean slab."], "run_times": ["a search for a fragment's poses with the learned potential PET-MAD (163 atoms): 1,594 s on 16 vCPUs (AMD EPYC).", "a search for a step's saddles with the learned potential PET-MAD (163 atoms): 3,608 s on 16 vCPUs (Intel Xeon).", "rev-vdW-DF2 search for a saddle and its ends in our DFT code, with the learned potential PET-MAD choosing the steps (163 atoms): 1,786 s on 16 vCPUs (AMD EPYC).", "rev-vdW-DF2 relaxation of a slab in our DFT code (126 atoms): 69 s on 16 vCPUs (Intel Xeon).", "rev-vdW-DF2 single point on a slab in our DFT code, with a search for lower electronic states, 3 runs (126 to 163 atoms): 41 to 721 s each on 16 vCPUs (AMD EPYC).", "r²SCAN+rVV10 single point on a slab in our DFT code, with a search for lower electronic states, 2 runs (126 to 163 atoms): 311 to 332 s each on 16 vCPUs (AMD EPYC, Intel Xeon).", "optB88-vdW single point on a slab in our DFT code, with a search for lower electronic states, 2 runs (126 to 163 atoms): 120 to 259 s each on 16 vCPUs (AMD EPYC, Intel Xeon).", "RPBE single point on a slab in our DFT code, with a search for lower electronic states, 2 runs (126 to 163 atoms): 113 to 196 s each on 16 vCPUs (AMD EPYC, Intel Xeon).", "searches for saddles and their ends with a learned potential, and not DFT (163 atoms): 31 s on one shared H100.", "rev-vdW-DF2 force constants of an adsorbate by finite differences in our DFT code, 7 runs (163 atoms): 738 to 1,230 s each on 16 vCPUs (AMD EPYC, Intel Xeon)."]}